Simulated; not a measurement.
{"film": "amorphous InGaZnO₄ (cooled at 3 K/ps)", "defect": "one added H", "method": "Plane-wave PAW DFT in VASP 6.6.1, with the potentials In_d, Ga_d_GW, Zn, O and H, at 450 eV, in a periodic amorphous cell of about 72 metal atoms, made self-consistent at the one k-point (¼, ¼, ¼). Each run begins with a rough one in PBEsol, which in a charged cell gives a BRMIX warning, as it starts from neutral atoms. Every run is a single point at a structure that r²SCAN relaxed in our DFT code, in a cell that a learned potential had quenched. A defect's structure is a minimum from a search about one site. It needn't be the lowest there, nor its charge the stable one. The cell has one defect for about 100 O, and a uniform background cancels any charge. Its O are matched to the perfect film's by the least movement, which also names any vacant site, and a distance from the defect is from the nearest of that site and its H. r²SCAN and LAK are meta-GGAs, and HSE06 is a screened hybrid. A quadrupole coupling, as NMR sees it, is C_Q = eQV_zz/h, where V_zz is the largest principal value in size of the electric field gradient at the nucleus, with the atoms at rest and no spin. η is that tensor's asymmetry, from 0 to 1, and near 1 the sign of C_Q means little. Q is 2.85783 for ²H, −25.58 for ¹⁷O, 772 for ¹¹⁵In, 107 for ⁷¹Ga and 122 for ⁶⁷Zn, in mb (Pyykkö, Mol. Phys. 116, 1328, 2018), the last good to 8%. The cores are frozen, so their polarisation is left out. The atoms described are any H, any hydroxyl's O, the nearest metal to any H on metal and, where electrons are trapped, the nearby metal or pair of metals whose spheres gain most s electrons in r²SCAN. Beside an H, those must also match the metals that hold the electrons in our DFT code. If that leaves no O or no metal, the most changed one is added, which is that within 4 Å whose 1s level the defect moves most, up or down. In, Ga and Zn count as bonded to O within 2.65, 2.35 and 2.5 Å, and to H within 2.45, 2.2 and 2.25, and H to O within 1.3.", "film's_making": "The film is modelled by 8 cubic, periodic and stoichiometric cells of 168 atoms, with no surface and no hydrogen of their own. A learned potential cooled each from a melt, at 3 K/ps from 1,900 to 700 K, at no pressure. r²SCAN relaxed the cells to zero pressure, though a cube keeps a shear stress of about 1 GPa, and aged them: it put a vacancy (neutral, and +2) or a proton at each O, or a hydride beside each metal atom, relaxed, undid that and relaxed again, and kept any form that was over 0.04 eV lower with no O–O or metal–metal bond. A wider search can still find lower ones. A sputtered or ALD film isn't made so, and its structure may differ.", "known_errors": "Against PySCF's r²SCAN with all electrons in 11 small molecules, the gradients at In, Ga and Zn were on average 10 to 12% too small with the usual potentials, and 2 to 4% with semicore ones, which free the next s and p shells. With either they were about 4% too small at O, and 3% too large at H. In four cells of amorphous InGaZnO₄, semicore potentials raised In's by 10%, Ga's by 9% and Zn's by 4%. No value here is corrected for that. In five defects' cells with the usual potentials, a cutoff of 600 eV or four k-points moved an element's in r²SCAN by under 1% on average. No larger cell was tried, and no second code has repeated a film.", "lab_check": "Against seven measured couplings of Zn, Ga and O in crystalline oxides and hydroxides, r²SCAN's median miss was 20%, which misses our bar of 15%, LAK's 20% and HSE06's 18%. r²SCAN's were 20 to 26% too small at three Ga, 43% at the one Zn, and up to 17% too large at three O. With semicore potentials, which we tried afterwards, its median miss was 18%. We found none at In or H, or in a film.", "series": "Quadrupole couplings: added H atoms in amorphous InGaZnO₄ (cooled at 3 K/ps)", "cell": {"name": "cell 3, site 111", "atoms_with_no_defect": "In24 Ga24 Zn24 O96", "side_Å": 12.85, "film's_density_g/cm³": 5.88}, "charge": "−1", "hydrogen_is": "a hydroxyl", "atoms_within_4_Å_of_the_defect_or_described_below,_by_their_numbers_in_this_cell,_xyz_in_Å": "H 168: 0.00 0.00 0.00; O 80: -0.71 0.73 0.06; O 97: 1.02 -0.90 0.72; Ga 33: -0.14 1.57 1.77; Ga 26: -2.44 0.10 0.18; Zn 63: -0.37 -1.45 1.96; O 75: -0.86 -0.42 -2.41; O 107: 1.64 1.78 1.37; O 111: -2.21 -1.38 1.30; O 145: 1.70 1.28 -2.07; In 23: 2.96 0.02 1.07; O 106: -0.30 0.26 3.13; In 4: 1.59 -2.78 0.13; Ga 30: 0.11 1.06 -3.06; Zn 62: -0.46 -2.23 -2.55; O 104: -0.46 -3.49 0.62; Zn 55: -2.26 -2.85 -0.04; In 1: 2.21 2.85 -0.65; O 136: -3.60 -0.77 -0.99; O 113: 1.07 -3.20 -1.82; O 163: -3.48 1.53 0.56; O 74: -1.57 3.56 -0.45; O 121: -1.85 1.88 -2.98; O 129: 3.52 -1.89 0.22; In 12: -2.24 2.97 1.57", "about_this_form": ["Its H is bonded as at charge +1, and metals nearby trap the two further electrons. Except in Ga-rich films with no In, such forms nearly always lie over their site's form at +1 in HSE06, even with the Fermi level at the conduction edge.", "The film doesn't go back once this defect is undone, so its changes include a lasting rearrangement."], "nuclei": [{"nucleus": "²H of atom 168", "is": "a hydroxyl's H", "neighbours_(and_how_many_O_each_metal_has)": "nearest O at 1.017 and 1.54 Å; its O has Ga at 1.84 Å (4 O), Ga at 1.99 Å (3 O)", "C_Q_MHz": {"r²SCAN": 0.159, "LAK": 0.155, "HSE06": 0.16}, "η": {"r²SCAN": 0.09, "LAK": 0.1, "HSE06": 0.1}}, {"nucleus": "¹⁷O of atom 80", "is": "a hydroxyl's O", "neighbours_(and_how_many_O_each_metal_has)": "Ga at 1.84 Å (4 O), Ga at 1.99 Å (3 O); H at 1.017 Å", "from_the_defect_Å": 1.02, "in_the_perfect_film": "Ga at 1.81 Å (4 O), Ga at 1.89 Å (5 O), In at 2.10 Å (6 O)", "moved_from_there_Å": 0.99, "in_the_perfect_film_in_r²SCAN": {"C_Q_MHz": 3.67, "η": 0.16}, "C_Q_MHz": {"r²SCAN": 4.61, "LAK": 4.54, "HSE06": 4.69}, "η": {"r²SCAN": 0.74, "LAK": 0.81, "HSE06": 0.76}}, {"nucleus": "¹¹⁵In of atom 12", "is": "a metal with a share of the trapped electrons", "neighbours": "O at 2.15, 2.17, 2.17, 2.21 and 2.38 Å; nearest metal Ga at 2.53 Å", "from_the_defect_Å": 4.04, "in_the_perfect_film": "O at 2.10, 2.11, 2.15, 2.17, 2.19 and 2.37 Å; nearest metal Ga at 3.01 Å", "moved_from_there_Å": 0.4, "s_electrons_gained_in_r²SCAN": 0.12, "in_the_perfect_film_in_r²SCAN": {"C_Q_MHz": 176, "η": 0.58}, "C_Q_MHz": {"r²SCAN": 285, "LAK": -298, "HSE06": -307}, "η": {"r²SCAN": 0.99, "LAK": 0.94, "HSE06": 0.97}}, {"nucleus": "⁷¹Ga of atom 33", "is": "a metal with a share of the trapped electrons", "neighbours": "O at 1.84, 1.90 and 1.99 Å; nearest metal In at 2.53 Å", "from_the_defect_Å": 2.38, "in_the_perfect_film": "O at 1.80, 1.81, 1.84 and 1.87 Å; nearest metal Zn at 2.84 Å", "moved_from_there_Å": 0.93, "s_electrons_gained_in_r²SCAN": 0.12, "in_the_perfect_film_in_r²SCAN": {"C_Q_MHz": -12.8, "η": 0.97}, "C_Q_MHz": {"r²SCAN": -27.9, "LAK": -29.9, "HSE06": -29.2}, "η": {"r²SCAN": 0.67, "LAK": 0.65, "HSE06": 0.67}}], "other_atoms_within_4_Å": {"columns": "the atom (and its neighbours), its distance from the defect in Å, C_Q in MHz in the perfect film in r²SCAN, the same here in r²SCAN, LAK and HSE06, and η here in r²SCAN", "rows": ["O 97 (In2Zn, was In2GaZn) 1.54 5.19 -2.49 -2.36 -2.59 0.76", "Ga 26 (4 O, was 5 O) 2.44 -8.6 25.7 25.7 26.6 0.20", "Zn 63 (5 O, was 4 O) 2.47 -26.3 15.4 15.6 15.8 0.25", "O 75 (InGaZn, was InGa2Zn) 2.59 -2.53 4.81 4.56 4.95 0.61", "O 107 (In2GaZn) 2.78 2.14 -2.03 -1.84 -2.13 0.38", "O 111 (InGaZn2) 2.92 -3.20 -2.64 -2.53 -2.77 0.36", "O 145 (InGa2) 2.97 5.03 6.00 5.61 6.28 0.32", "In 23 (6 O) 3.15 -258 261 258 275 0.40", "O 106 (InGaZn2, was InGaZn) 3.16 -2.85 -2.47 -2.31 -2.58 0.80", "In 4 (5 O) 3.21 218 106 106 112 0.94", "Ga 30 (5 O) 3.24 -15.0 20.1 20.3 20.9 0.82", "Zn 62 (4 O, was 5 O) 3.41 18.0 23.5 23.8 23.9 0.66", "O 104 (In2Zn3, was In2Zn2) 3.58 3.04 -1.96 -1.87 2.05 0.99", "Zn 55 (4 O) 3.64 25.1 20.9 21.3 21.4 0.45", "In 1 (5 O, was 6 O) 3.67 -123 -99 -97 -105 0.85", "O 136 (InGa2, was InGa2Zn) 3.81 -2.88 4.24 4.05 4.39 0.90", "O 113 (In2Zn2) 3.83 2.33 -2.88 -2.74 -2.93 0.90", "O 163 (In2Ga, was In2Ga2) 3.84 -3.01 -4.45 -4.27 -4.62 0.77", "O 74 (In2Ga, was In3Ga) 3.92 -3.24 4.40 -4.09 4.65 0.97", "O 121 (In2Ga2) 3.98 -3.17 -2.28 -2.13 -2.40 0.57", "O 129 (In2Ga) 4.00 4.43 3.95 3.69 4.15 0.15"]}, "run_times": ["r²SCAN ground state, with core levels and field gradients, in VASP, 2 runs (168 to 169 atoms): 847 to 910 s each on 16 vCPUs (AMD EPYC, Intel Xeon).", "LAK ground state, with core levels and field gradients, in VASP (169 atoms): 665 s on 16 vCPUs (Intel Xeon).", "HSE06 ground state, with core levels and field gradients, in VASP (169 atoms): 3,062 s on 16 vCPUs (AMD EPYC)."]}